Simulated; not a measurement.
{"formula": "Ta12Sn3As", "space_group": "Pmmm", "property": "Bader charges", "method": {"name": "r²SCAN, with Bader's analysis of the density", "program": "our DFT code", "known_error": "In our tests on over 100 crystals, our DFT code's and VASP's mean charges of an element differed by 0.01 e in the median, and by about 0.3 e at most, in perchlorates, where our DFT code's match a calculation with all the electrons."}, "notes": ["A Bader charge is not an oxidation state: in a salt it's usually smaller, and in an alloy it also counts how the atoms share the space.", "Our own script averages the atoms' charges, and gives any maximum of the density on a bond between two like atoms of a non-metal or metalloid to those atoms.", "Electrons between the atoms, as in an electride, count as an atom's unless the density has a maximum there.", "The values leave out spin–orbit coupling.", "The remaining notes are on the crystal's structure and ground state.", "r²SCAN puts grey tin, the reference for Sn, about 0.1 eV per atom too far below white tin, the metal (against the real difference in Mehl et al., arXiv:2010.07168). So a metal's formation energy can be about 0.1 eV too high for each Sn atom, as our fit to measured intermetallics also finds, with a wide scatter. That changes its energy above the hull only where elemental Sn is a competing phase."], "values": {"mean_charges_e": {"Ta": 0.32, "Sn": -0.87, "As": -1.23}, "mean_basin_volumes_Å3": {"Ta": 17.3, "Sn": 20.9, "As": 19.8}}, "structure": {"cell": {"a": 5.256, "b": 5.251, "c": 10.511}, "sites": [["Ta", "2m", 0, 0.2492, 0], ["Ta", "2n", 0, 0.2522, 0.5], ["Ta", "2s", 0.5, 0, 0.1259], ["Ta", "2s", 0.5, 0, 0.3768], ["Ta", "4x", 0.2518, 0.5, 0.2569], ["Sn", "1f", 0.5, 0.5, 0], ["Sn", "2q", 0, 0, 0.2498], ["As", "1h", 0.5, 0.5, 0.5]], "relaxed_in": "r²SCAN", "starting_structure": "a calculated one, made by putting other elements into a structure from the Materials Project or the Crystallography Open Database and relaxing it with the learned potential PET-OMat"}, "ground_state": {"method": "r²SCAN", "program": "our DFT code", "energy_above_hull_meV_per_atom": 53, "magnetic_order": "none"}, "run_times": {"this_property": ["Our DFT code, r²SCAN single point with Bader charges (16 atoms, 294 k-points): 24 s on 16 vCPUs (AMD EPYC)."]}}